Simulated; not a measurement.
{"formula": "K5AmO6", "space_group": "C2/m", "property": "band gap", "method": {"name": "HSE06, without phonons or spin–orbit coupling", "program": "our DFT code", "known_error": "We have no test on such magnets, and in our tests on four magnetic dioxides of actinides HSE06 missed the measured gap by 0.3 eV on average."}, "notes": ["The least direct gap is taken within one spin.", "With americium this gap may depend on the code: in our one test, of its diiodide, VASP's was 0.4 eV narrower than our DFT code's.", "Spin–orbit coupling, which is left out, splits a partly filled f shell, and may change this gap markedly.", "Coordinates of k are in the reciprocal axes of the conventional cell.", "The remaining notes are on the crystal's structure and ground state.", "Nearly all the compounds of Am from which the hull is built are copies of like elements' compounds, so a missing competing phase is likelier than usual.", "A partly filled 5f shell has several states in r²SCAN, and a calculation can end in one that is up to 0.1 eV per atom above the lowest, with another gap and another ranking of the magnetic orders. In our tests against measurement, r²SCAN bound trivalent americium too weakly, by about 0.8 eV for each Am atom, and tetravalent by 0.4. So it can make americium divalent where it really isn't.", "r²SCAN puts the filled 5f levels of americium too high and the empty ones too low, so the real gap may be much wider than r²SCAN's, as it was by 1.5 to 2 eV in our tests of three dioxides.", "r²SCAN can choose the wrong magnetic order, or give one to a crystal that really has none."], "caution": "The crystal's structure or ground state is in some doubt; see the notes after the results.", "values": {"band_gap_eV": 2.07, "gap_type": "indirect", "valence_top_at": "zone-boundary point k = (0.5, 0.5, −0.5)", "conduction_bottom_at": "zone-boundary point k = (0.5, 0.5, 0)", "least_direct_gap_eV": 2.12, "least_direct_gap_at": "zone-boundary point k = (0.5, 0.5, −0.5)", "band_gap_with_spin_orbit_eV": null}, "structure": {"cell": {"a": 6.5, "b": 11.088, "c": 6.331, "beta": 110.68}, "sites": [["K", "2a", 0, 0, 0], ["K", "4g", 0, 0.3286, 0], ["K", "4h", 0, 0.1661, 0.5], ["Am", "2d", 0, 0.5, 0.5], ["O", "4i", 0.3155, 0, 0.6952], ["O", "8j", 0.1961, 0.3704, 0.7029]], "relaxed_in": "r²SCAN", "starting_structure": "a guess, made by putting other elements into another crystal's structure, with its cell estimated from like compounds, by learned potentials and a fit to DFT's volumes"}, "ground_state": {"method": "r²SCAN", "program": "our DFT code", "energy_above_hull_meV_per_atom": 0, "band_gap_eV": 0.53, "band_gap_with_spin_orbit_eV": 1.25, "magnetic_order": "ferromagnetic", "kind_of_order_is_decided_in_this_method": false}, "notes_on_the_results": {"notes": ["Both edges belong to the majority spin.", "HSE06 with spin–orbit coupling isn't set up here for magnets. The change that the coupling makes in r²SCAN would leave a gap of 2.79 eV, but what it does to this partly filled shell there needn't hold in HSE06.", "The remaining notes are on the crystal's structure and ground state.", "The ground state's moments on americium are the spins alone, without the orbital moments that spin–orbit coupling brings. The real moments on americium, and their order, may be quite different, or they may vanish.", "The magnetic order is undecided, since the lowest states are too close to rank with confidence.", "The gap depends on the order: in r²SCAN and on the same k-points, another state, with opposed spins and no net moment, has a gap that is 0.06 eV wider.", "Spin–orbit coupling takes the ground state's largest spin moment from 2.45 to 0.23 μB."]}, "run_times": {"this_property": ["Our DFT code, HSE06 single point with band energies (12 atoms, 36 k-points, bands at 6 k-points, spin-polarised): 4.8 min on 16 vCPUs (Intel Xeon).", "Our DFT code, PBEsol+U single point, 2 runs (12 atoms, 18 k-points, spin-polarised): 17 to 19 s each on 4 vCPUs (Intel Xeon).", "Our DFT code, PBEsol+U search for the lowest filling of the orbitals (12 atoms, 18 k-points, spin-polarised, light settings): 56 s on 4 vCPUs (Intel Xeon).", "Our DFT code, HSE06 single point (12 atoms, 36 k-points, spin-polarised): 4.2 min on 16 vCPUs (Intel Xeon).", "Together these used 2.5 vCPU-hours."]}}